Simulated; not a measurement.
{"formula": "LuSnSbO6", "space_group": "P312", "property": "orbital make-up of the electronic states", "method": {"name": "r²SCAN, with Löwdin's projections of the states", "program": "our DFT code", "known_error": "In our tests on 61 crystals, our DFT code and VASP agreed within 0.05 eV on a centre and 1 point on a share nine times in ten, but another choice of orbitals often changes a share by 10 to 60% of itself, and typically moves a centre by 0.1 eV, or by 0.3 for an early metal's d and 0.7 for a metal's p."}, "notes": ["Our DFT code projects the states on free atoms' orbitals, made orthogonal by Löwdin's method, and our own script averages over energy, so counts and shares are approximate.", "A shell's centre is the mean energy of the middle 80% of its filled states, over all its element's atoms, and its marks are the means around their 10% and 90% points. Its count includes its share of the bonds, so a formally empty shell has one too.", "What a shell has below the lowest energy that is counted, as in the 2s bands of N, O and F, is left out, so its count can be short.", "Energies are from the valence-band top, and states are counted down to −12 eV, or −17 for Sn 5s and Sb 5s. A shell may have gaps between its marks, so its centre is a mean and needn't be a level. Weight in a distant band can pull a mark far out, and the centre too.", "The shares of the highest filled and the lowest empty state are means over any states that are degenerate with them. Those within 0.3 eV can differ, since a flatter band nearby can outweigh that state.", "The d shell of Lu is wide enough to take in part of the neighbours' states, so its weight in the filled states can be too high.", "r²SCAN puts Lu's filled 4f levels too high, so their centre is too shallow, and their share of the highest filled states can be too high.", "These states are calculated without spin–orbit coupling, which would split Lu 4f, Sb 5p and Sn 5p.", "The remaining notes are on the crystal's structure and ground state.", "The gap in r²SCAN is typically 20 to 30% too narrow, by our tests."], "caution": "Some of these results are doubtful; see the notes after them.", "values": {"filled_shells": {"Lu 5d": {"electrons_per_atom": 1.1, "centre_eV": -2.6, "lower_mark_eV": -5.1, "upper_mark_eV": -0.8}, "Lu 4f": {"electrons_per_atom": 14.0, "centre_eV": -1.67, "lower_mark_eV": -2.0, "upper_mark_eV": -1.1}, "Sn 5s": {"electrons_per_atom": 0.6, "centre_eV": -5.95, "lower_mark_eV": -7.4, "upper_mark_eV": -5.1}, "Sn 5p": {"electrons_per_atom": 0.9, "centre_eV": -3.49, "lower_mark_eV": -4.7, "upper_mark_eV": -1.9}, "Sb 5s": {"electrons_per_atom": 0.7, "centre_eV": -7.5, "lower_mark_eV": -7.8, "upper_mark_eV": -6.7}, "Sb 5p": {"electrons_per_atom": 1.1, "centre_eV": -4.17, "lower_mark_eV": -4.8, "upper_mark_eV": -2.5}, "O 2p": {"electrons_per_atom": 5.0, "centre_eV": -2.02, "lower_mark_eV": -5.1, "upper_mark_eV": -0.3}}, "shares_within_0.3_eV_of_the_valence_band_top_percent": {"O 2p": 95, "Lu 4f": 3, "Lu 5d": 1, "the rest": 1}, "shares_within_0.3_eV_of_the_conduction_band_bottom_percent": {"O 2p": 20, "Sb 5s": 18, "Sn 5s": 15, "Lu 5d": 1, "the rest": 46}, "shares_of_the_highest_filled_state_percent": {"O 2p": 95, "Lu 4f": 4, "the rest": 1}, "shares_of_the_lowest_empty_state_percent": {"Sb 5s": 18, "O 2p": 17, "Sn 5s": 16, "the rest": 50}}, "structure": {"cell": {"a": 5.273, "c": 4.751}, "sites": [["Lu", "1a", 0, 0, 0], ["Sn", "1d", "1/3", "2/3", 0.5], ["Sb", "1f", "2/3", "1/3", 0.5], ["O", "6l", 0.3575, 0.0105, 0.2706]], "relaxed_in": "r²SCAN", "starting_structure": "a calculated one, made by putting other elements into a structure from the Materials Project or the Crystallography Open Database and relaxing it with the learned potential PET-OMat"}, "ground_state": {"method": "r²SCAN", "program": "our DFT code", "energy_above_hull_meV_per_atom": 31, "magnetic_order": "none"}, "notes_on_the_results": {"notes": ["The rest of the states lies in shells that aren't named, such as most elements' outer s, or in no orbital, as between the atoms. At the conduction-band bottom it is so large that the named shells are a poor description. Most metals' empty p shells aren't projected on, so their neighbours' counts and shares take in part of that weight."]}, "run_times": {"this_property": ["Our DFT code, r²SCAN single point with density of states (9 atoms, 6×6×6 k-mesh, 12×12×12 k-mesh for the density of states): 37 s on 16 vCPUs (Intel Xeon)."]}}